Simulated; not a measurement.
{"material": "amorphous Al₀.₉Hf₀.₁O₁.₅₅ on 4H-SiC", "family": "amorphous insulators on GaN and silicon carbide", "design": {"channel": "4H-SiC", "host": "Al", "guest": "Hf", "share": 0.1, "nitrogen": 0}, "what": "band alignment of amorphous Al₀.₉Hf₀.₁O₁.₅₅ on 4H-SiC(0001)", "method": "The line-up is the mean of 10 stacks in r²SCAN, and the insulator's edges are the median of 6 vibrating cells in dielectric-dependent PBE0. All were quenched with the learned potential PET-MAD. The channel's edges are HSE06's, with spin–orbit coupling. The code is our DFT code, but for the channel's lattice and spin–orbit shift and the permittivity, which are VASP's. The interfaces are abrupt, with no interlayer. A stack has a gap if r²SCAN gives it over 0.3 eV at its one k-point. The others are averaged in, and the barriers are unsound if they are the majority. VASP is version 6.6.1, in our patched build r9 for the channel, and our patched build r10 for the permittivity. Stacks and cells of the glass are tested by their structures, with limits of our own, and those that fail are left out of the means. A stack fails if no chain of bonds leads through its insulator, if it holds a molecule of N₂, or if it partly crystallised. A cell of the glass fails for either of the last two reasons, and also counts as partly crystallised if neighbouring cations' bond-order vectors q₆ overlap by over 0.5 on average. One with a bond between two anions is also run in r²SCAN on 2×2×2 k-points, and fails unless it has a gap of at least 0.5 eV there. Any that fail several tests are counted under only one. The method's own check against measurements was made without these tests. PET-MAD gives forces in two ways, as the gradient of its energy and by a quicker direct prediction, which needn't agree with it. The glass alone was quenched with the gradient. The stacks, and the glasses in the method's own check against measurements, were quenched with the direct forces. On average, the middles of the stacks' films are 81% as dense as the glass. The optical permittivity is from r²SCAN in VASP.", "check_against_measurements": {"summary": "Barriers for holes were compared with 18 photoemission values from three groups, mostly of simple oxides on GaN. A change of insulator within one group's values was 0.63 eV off, against 1.03 eV for predicting no change, but among the metal oxides alone it was hardly better than predicting no change. Barriers for electrons failed the same check (1.6 eV off, no better than no change), and oxynitrides, the interface's own dipole and the other properties are unchecked.", "properties": {"barrier for holes": {"bar": "missed, with an error in a change of 0.63 eV, where 0.5 was allowed and predicting no change gives 1.03", "least_change_taken_as_resolved": "0.65 eV"}}, "failed": {"barrier for electrons": "an error in a change of 1.63 eV, against a bar of 0.50 and 1.60 for predicting no change"}}, "known_limit": "Against 12 measured cases on GaN and SiC, ten of this method's conduction edges were within about 0.8 eV, as often high as low. MgO's was about 3 eV too low, and that of an oxide of Al and Ti 1.5 eV too high. So a change in the barrier for electrons between insulators was no better than predicting none.", "caveats": ["By our own rule, a cell is partly crystallised if its cations' strongest Bragg peak is over half a perfect crystal's. Glassy ones have 0.15 to 0.4 of it, and some lie between.", "The hybrid's gaps of these glasses can miss those of real films by about 2 eV either way. Silica's is 9.9 eV against a measured 8.9 (Afanas'ev and Stesmans, 2000), and MgO's barriers on GaN are 2.3 eV for holes and 0.1 for electrons, against a measured 1.2 and 2.8 (Supardan and colleagues, 2019)."], "against_photoemission": "This very pair wasn't compared. In the check's Al₂O₃ on 4H-SiC, the insulator's conduction edge over the channel's valence edge is 0.82 eV below one group's measured value, and the barrier for holes is 0.71 eV above one group's measured value. This design may miss by another amount.", "percent_of_stacks_with_a_gap": 100.0, "channel_gap_ev": 3.137, "values": {"electron_barrier_ev": 0.977, "hole_barrier_ev": 2.883, "insulator_gap_ev": 6.997, "density_g_cm3": 3.883, "optical_permittivity": 2.891}, "standard_errors_of_sampling": {"electron_barrier_ev": 0.138, "hole_barrier_ev": 0.15, "insulator_gap_ev": 0.044, "density_g_cm3": 0.053, "optical_permittivity": 0.033}, "tests_of_the_structures": {"stacks": {"calculated": 10, "passed": 10}, "cells_of_the_glass": {"calculated": 6, "passed": 6}}, "definitions": "The barrier for holes is the channel's valence edge less the insulator's, and that for electrons is the insulator's conduction edge less the channel's. By our own rule, the glass's valence edge passes over one filled level for every 20 anions, which in oxides usually puts it 0.2 to 0.7 eV under the highest, and with nitrogen can put it further. Its conduction edge passes over up to as many empty levels that are spread over fewer than ten atoms.", "run_times": ["r²SCAN and HSE06 on the channel's crystal in our DFT code (8 atoms): 8 s on 16 vCPUs (Intel Xeon).", "melt and quench of the insulator on the channel with PET-MAD, 10 runs (292 atoms): 926 to 2,354 s each on 16 vCPUs (AMD EPYC, Intel Xeon).", "r²SCAN relaxation of the stack in our DFT code, 10 runs (388 atoms): 175 to 316 s each on 16 vCPUs (AMD EPYC, Intel Xeon).", "melt, quench and vibrations of the glass with PET-MAD, on its energy's gradient, 6 runs (120 atoms): 5,559 to 5,728 s each on 4 vCPUs (AMD EPYC).", "r²SCAN relaxation of the glass in our DFT code, 6 runs (120 atoms): 136 to 316 s each on 16 vCPUs (AMD EPYC, Intel Xeon).", "levels of the glass in our DFT code, once with HSE06 and twice with dielectric-dependent PBE0, 6 runs (120 atoms): 265 to 451 s each on 16 vCPUs (AMD EPYC, Intel Xeon)."]}